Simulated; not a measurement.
{"formula": "La6IrSb2", "space_group": "P-62m", "property": "Mössbauer parameters", "of": {"nucleus": "121Sb"}, "method": {"name": "r²SCAN+rVV10", "program": "dft", "known_error": "These runs use the DFT code's usual PAW data, as the ground state did."}, "notes": ["The parameters are for atoms at rest. Velocities are for the γ ray of 37.13 keV. The coupling is eQVzz, for the ground level's tabulated quadrupole moment Q of −543 mb (Stone, IAEA, INDC(NDS)-0833, 2021).", "The hyperfine field rests on the calculated magnetic order, leaves out its orbital and dipolar parts, and isn't given as a value. At Sb in Pd₂MnSb it was 15% too large (Phys. Rev. C 13, OSTI 7362589).", "Spin–orbit coupling is left out, which can move the gradients at and beside Ir and Sb. In our tests it moved some heavy elements' by next to nothing, and Bi's in Bi₂Se₃ by over half.", "The gradients are those of the magnetic state, whose order, uneven filling of the orbitals or slight distortion can give a site a gradient or an asymmetry that the structure's symmetry forbids.", "The remaining notes are on the crystal's structure and ground state.", "r²SCAN+rVV10 can give a metal moments that are too large, or that the real one lacks, and can choose the wrong order."], "caution": "The crystal's structure or ground state is in some doubt; see the notes after the results.", "values": {"sites": {"Sb": {"isomer_shift_mm_per_s": 1.33, "quadrupole_coupling_mm_per_s": -0.63, "Vzz_1e21_V_per_m2": 1.45, "asymmetry": 0.56, "Vzz_axis": "at right angles to c (towards a neighbouring La)", "contact_hyperfine_field_T": null}}}, "structure": {"cell": {"a": 8.723, "c": 4.234}, "sites": [["La", "3f", 0.4086, 0, 0], ["La", "3g", 0.7616, 0, 0.5], ["Ir", "1a", 0, 0, 0], ["Sb", "2d", "1/3", "2/3", 0.5]], "relaxed_in": "r²SCAN+rVV10", "starting_structure": "a calculated one from the Alexandria database"}, "ground_state": {"method": "r²SCAN+rVV10", "program": "dft", "energy_above_hull_meV_per_atom": 53, "magnetic_order": "ferromagnetic", "kind_of_order_is_decided_in_this_method": false}, "notes_on_the_results": {"notes": ["At Sb the calculation gives a contact hyperfine field of +1.2 T, counted as positive along the crystal's net spin moment.", "By Löwdin's projections in the DFT code, Sb's valence shell holds 1.51 s and 3.77 p electrons, of which the p orbital along the axis of Vzz holds 1.25 electrons, and the two across it 1.26 each on average. These counts move charge from anions to cations, so they compare only between sites with like neighbours, and to about 0.03 electron. In our tests an imbalance of under 0.2 electron followed the gradient poorly. In a few test crystals an s electron was worth about −19 mm/s of shift, and a p electron +1.", "The isomer shift is against InSb, from the density at the nucleus by a straight line that is fitted to the measured shifts of 16 sites. How well it ranks similar crystals hasn't been tested.", "The remaining notes are on the crystal's structure and ground state.", "The magnetic order is undecided, since the lowest states are too close to rank with confidence.", "In its magnetic order, a distortion strains the crystal by up to 0.6% and shifts atoms by up to 0.05 Å, which is averaged out in the structure that is given."]}, "run_times": {"this_property": ["r²SCAN+rVV10 single point with electric field gradients (9 atoms, 1,440 k-points, spin-polarised): 8.5 min on 16 vCPUs (Intel Xeon).", "r²SCAN+rVV10 single point with electric field gradients on a coarser k-mesh as a check (9 atoms, 660 k-points, spin-polarised): 4.0 min on 16 vCPUs (Intel Xeon).", "r²SCAN+rVV10 single point, 2 runs (9 atoms, 432 k-points, spin-polarised): 2.0 to 4.4 min each on 16 vCPUs (AMD EPYC).", "Together these used 5.1 vCPU-hours."]}}